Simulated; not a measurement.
{"formula": "Cu2AlBSe4", "space_group": "I-4", "property": "point defect", "of": {"defect": "N on Se's site"}, "method": {"name": "HSE06 supercell at one k-point, with the atoms held where r²SCAN left them after a search in PBEsol, and corrected for its size", "program": "VASP 6.6.1, with our DFT code for the band gap and the permittivities, and pydefect 0.10.1 for the correction"}, "notes": ["Charges from +1 to −1 were calculated, in a supercell of 48 atoms whose images lie 10.0 Å apart. There, at one mean-value k-point, away from Γ, VASP relaxed eight defect structures with PBEsol, and then, with r²SCAN, the best at each charge that the defect held. A relaxation stops, often at its first step in the second functional, once it is predicted to gain under 4 meV more in the first or 8 meV in the second, and that gain is counted. One that runs out of steps may have up to 50 meV left. The size correction (after Kumagai and Oba) uses a static permittivity of 9.5.", "Only the nearest neighbours are listed, so longer bonds may be left out.", "The remaining notes are on the crystal's structure and ground state.", "r²SCAN puts Cu's and Ag's filled d levels too high, so such a compound's gap is typically 0.6 to 1.1 eV too narrow, and can close."], "caution": "Some of these results are doubtful; see the notes after them.", "values": {"host_band_gap_eV": 2.64, "stable_charges": [0, -1], "transition_levels": [{"charges": "0/-1", "above_valence_band_eV": null, "below_conduction_band_eV": null}]}, "structure": {"cell": {"a": 5.424, "c": 10.442}, "sites": [["Cu", "2a", 0, 0, 0], ["Cu", "2c", 0, 0.5, 0.25], ["Al", "2b", 0, 0, 0.5], ["B", "2d", 0, 0.5, 0.75], ["Se", "8g", 0.222, 0.2754, 0.8645]], "relaxed_in": "r²SCAN", "starting_structure": "a calculated one from the Open Quantum Materials Database"}, "ground_state": {"method": "r²SCAN", "program": "our DFT code", "energy_above_hull_meV_per_atom": 35, "magnetic_order": "none"}, "notes_on_the_results": {"notes": ["VASP then ran HSE06 on two of the defect's structures and on the perfect cell, with the atoms held. Those are the states that were stable in r²SCAN or might become so, and the hybrid hasn't tested any other charge. The valence-band top is the perfect cell's highest level, moved by r²SCAN's step from its k-point to the true top, and the gap of 2.6 eV is HSE06's by our DFT code.", "A carrier is widely spread in the hybrid. In so small a cell its exchange with itself and the size correction then make its level too deep, so that isn't settled. In our tests such acceptors came out 0.15 to 0.35 eV deeper than measured.", "As the Fermi level rises through the gap, the defect's charge goes from 0 to −1. (0/−1) isn't settled, and came out 0.14 eV above the valence-band top and 2.49 eV below the conduction-band bottom. No positive state was found to be stable in the gap.", "Counting from the valence-band top, the study from r²SCAN's energies, in the same gap, has (0/−1) shallow, about 0.099 eV from the valence-band top by a hydrogen-like model.", "At a charge of −1, it has 1 B at 1.45 Å, 1 Al at 1.86 Å and 2 Cu at 1.99 to 2.02 Å, where Se had 1 B at 2.09 Å, 2 Cu at 2.38 to 2.44 Å and 1 Al at 2.40 Å, and lies 0.4 Å off the site, and 2 Cu atoms have moved 0.7 Å towards the defect's site. At a charge of 0, with one unpaired electron and 36% of the atoms' spin on five Cu and one N, it has 1 B at 1.45 Å, 1 Al at 1.86 Å and 2 Cu at 1.99 to 2.02 Å, where Se had 1 B at 2.09 Å, 2 Cu at 2.38 to 2.44 Å and 1 Al at 2.40 Å, and lies 0.4 Å off the site, and 2 Cu atoms have moved 0.7 Å towards the defect's site.", "At a charge of 0 a carrier has a wide orbital, which in so small a cell gains up to 0.14 eV too much by exchange with itself, so it may be bound that much less.", "HSE06 often makes so wide a gap too narrow, by a few tenths of an eV or, in the widest, by over 2 eV, so levels may lie further from one edge or both than is given, and one just inside the true gap may be missed."], "on_the_method": {"known_error": "Only two deep acceptors' levels were checked, which were 0.06 and 0.13 eV deeper than measured."}}, "run_times": {"this_property": ["Our DFT code, r²SCAN single point (8 atoms, 75 k-points): 7 s on 4 vCPUs (AMD EPYC).", "Our DFT code, HSE06 single point with band energies (8 atoms, 75 k-points, bands at 3 k-points): 53 s on 16 vCPUs (AMD EPYC).", "Our DFT code, r²SCAN single point with band energies (8 atoms, 128 k-points, bands at 4 k-points): 8 s on 4 vCPUs (AMD EPYC).", "Our DFT code, r²SCAN DFPT Γ-point phonons, permittivity and Born charges with their ground state (8 atoms, 5×5×5 k-mesh, further k-points of its own for the field's response): 35 s on 16 vCPUs (AMD EPYC).", "pydefect, finite-size charge corrections, 8 runs: 2 s each on 4 vCPUs (AMD EPYC), summing to 16 s.", "Its runs, timed or not, include those on the perfect crystal, and the semilocal search for the defect's structures."]}}